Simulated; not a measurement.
{"formula": "ZnGa2TeO6", "space_group": "C2/c", "property": "refractive index and optical absorption", "method": {"name": "r²SCAN by independent particles, moved to HSE06's gap, without excitons, local fields, phonons or spin–orbit coupling", "program": "dft", "known_error": "In our tests on 54 crystals with direct gaps over 1.2 eV, it missed the refractive index measured below the gap by 3% on average, while Abbe numbers were about a quarter too high, and absorption near the edge was often only half the measured."}, "notes": ["Local fields, which are strong in a molecule or a molecular ion, would lower the index most along its bonds, and can halve the birefringence. If p, d or f levels of Te form a band edge, spin–orbit coupling mixes them, which can shrink the spread between polarisations.", "Coordinates of k are in the reciprocal axes of the conventional cell.", "The remaining notes are on the crystal's structure and ground state.", "The gap in r²SCAN is typically 20 to 30% too narrow, by our tests."], "structure": {"cell": {"a": 10.358, "b": 8.612, "c": 5.555, "beta": 103.03}, "sites": [["Zn", "4e", 0, 0.0953, 0.25], ["Ga", "8f", 0.211, 0.4021, 0.2617], ["Te", "4e", 0, 0.7188, 0.25], ["O", "8f", 0.1011, 0.1081, 0.6454], ["O", "8f", 0.1172, 0.235, 0.1015], ["O", "8f", 0.1638, 0.4317, 0.5545]], "relaxed_in": "r²SCAN", "starting_structure": "a calculated one from the Alexandria database"}, "values": {"refractive_index_at_long_wavelengths": 2.03, "electronic_permittivity": 4.13, "refractive_index_at_589_nm": 2.09, "refractive_index_at_589_nm_by_polarisation": {"along b": 2.02, "perpendicular to the bc plane": 2.1, "along c": 2.14}, "birefringence_at_long_wavelengths": 0.101, "birefringence_at_589_nm": 0.112, "abbe_number": 26, "onset_of_direct_absorption_at_1_per_μm_eV": 4.2, "onset_above_band_gap_eV": 0.04, "onset_of_direct_absorption_at_10_per_μm_eV": 4.63, "direct_absorption_at_589_nm_per_μm": 0, "efficiency_of_an_ideal_solar_cell_0.5_μm_thick_by_direct_absorption_percent": 0.0}, "ground_state": {"method": "r²SCAN", "program": "dft", "energy_above_hull_meV_per_atom": 72, "magnetic_order": "none"}, "notes_on_the_results": {"notes": ["Every transition is moved up by 0.84 eV, which makes the least direct gap 4.19 eV, as in HSE06. The band gap in HSE06 is 4.16 eV, and without phonons nothing is absorbed between the two.", "The transition across r²SCAN's least direct gap, at the zone-boundary point k = (1, 0, 0), is allowed: its Kane energy 2|p|²/m is 1.27 eV, as a mean over polarisations.", "Some polarisation reaches 1 per μm at 4.19 eV, and at 4.58 eV all of them do, a spread of 0.40 eV. The first polarisation lies nearly perpendicular to the bc plane and the last at 6° from c, 80° apart.", "Up to 11 eV, the mean ε₂, smoothed by 0.1 eV, has a peak of 5.6 at 6.6 eV.", "The onsets share the error of HSE06's gap. In our tests on crystals other than halides to which it gave 4 to 6 eV, HSE06 missed 14 measured band gaps by 0.4 eV on average, nearly always too narrow, and 28 edges of absorption by as much, either way."]}, "run_times": {"this_property": ["HSE06 single point with band energies (20 atoms, 30 k-points, bands at 5 k-points): 25 s on 16 vCPUs (AMD EPYC).", "r²SCAN single point with independent-particle optics (20 atoms, 75 k-points, 145 bands, k·p interpolation between the k-points): 56 s on 4 vCPUs (AMD EPYC).", "r²SCAN single point with independent-particle optics (20 atoms, 75 k-points, 1 k-point for the optics, 31 empty bands): 21 s on 4 vCPUs (AMD EPYC).", "Together these used 12 vCPU-minutes."]}}